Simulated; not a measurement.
{"formula": "LiEuP4O12", "space_group": "C2/c", "property": "Mössbauer parameters", "of": {"nucleus": "151Eu"}, "method": {"name": "r²SCAN", "program": "dft", "known_error": "In our tests its isomer shifts missed 26 measured ones by 1.3 mm/s on average, of a range of 14."}, "notes": ["The parameters are for atoms at rest. Velocities are for the γ ray of 21.54 keV. The coupling is eQVzz, for the ground level's tabulated quadrupole moment Q of +903 mb (Stone, IAEA, INDC(NDS)-0833, 2021).", "The isomer shift is against EuF₃, from the density at the nucleus by a straight line that is fitted to the measured shifts of 26 sites. It spreads the shifts of Eu(II) about half as widely again as they are measured. For Eu(III) it has held only in oxides and a fluoride. Beside Cl and Br, r²SCAN left that ion partly divalent, and its shift 4 mm/s too low. We haven't compared this nucleus's calculated couplings with measured ones.", "Spin–orbit coupling is left out, which can move the gradients at and beside Eu. In our tests it moved some heavy elements' by next to nothing, and Bi's in Bi₂Se₃ by over half.", "The gradients are those of the magnetic state, whose order, uneven filling of the orbitals or slight distortion can give a site a gradient or an asymmetry that the structure's symmetry forbids.", "The line was fitted to shifts from −13.6 to +0.8 mm/s, so one outside that range may be further off.", "The remaining notes are on the crystal's structure and ground state.", "r²SCAN puts Eu's filled 4f levels too high, which narrows the gap of a compound of divalent Eu or closes it, and its volume can be 5% too small. It also binds trivalent Eu too weakly, by about 0.6 eV for each Eu atom beyond its usual error, in our test against measurement.", "Beside the open 4f shell of trivalent Ce, Eu or Yb, the gap in r²SCAN usually opens at the 4f levels, and was 4 to 8 times too narrow in our tests on five oxides.", "r²SCAN can choose the wrong magnetic order, or give one to a crystal that really has none."], "caution": "The crystal's structure or ground state is in some doubt; see the notes after the results.", "values": {"sites": {"Eu": {"isomer_shift_mm_per_s": 1.4, "quadrupole_coupling_mm_per_s": null}}}, "structure": {"cell": {"a": 16.35, "b": 7.051, "c": 9.704, "beta": 126.11}, "sites": [["Li", "4e", 0, 0.2027, 0.25], ["Eu", "4e", 0, 0.6989, 0.25], ["P", "8f", 0.1376, 0.0586, 0.1614], ["P", "8f", 0.1478, 0.3414, 0.5958], ["O", "8f", 0.0646, 0.0067, 0.2009], ["O", "8f", 0.0732, 0.4046, 0.4159], ["O", "8f", 0.1138, 0.2226, 0.047], ["O", "8f", 0.1284, 0.3812, 0.7249], ["O", "8f", 0.1591, 0.1173, 0.5842], ["O", "8f", 0.2439, 0.0862, 0.3432]], "relaxed_in": "r²SCAN", "starting_structure": "a calculated one from the Materials Project"}, "ground_state": {"method": "r²SCAN", "program": "dft", "energy_above_hull_meV_per_atom": 0, "magnetic_order": "ferromagnetic", "kind_of_order_is_decided_in_this_method": false}, "notes_on_the_results": {"notes": ["At Eu the calculation gives a quadrupole coupling eQVzz of +3.78 mm/s, from Vzz = +3.01 along b and η = 0.93, with Vzz in 10²¹ V/m².", "No quadrupole coupling is given as a value, since the f shell isn't half full, and this calculation can't be relied on for which of its orbitals are filled.", "No hyperfine field is given, since in our tests at Eu and Gd its contact part was 3 to 8 times the whole measured field.", "The remaining notes are on the crystal's structure and ground state.", "Its Eu has a moment of about 6 μB, which marks it as trivalent, or nearly so. The real trivalent ion has no moment in its ground state, since its orbital moment, which is left out here, cancels its spin. r²SCAN also puts its one empty majority-spin 4f level at or just above the Fermi level, which closes any real gap or makes it far too narrow.", "The magnetic order is undecided, since the lowest states are too close to rank with confidence."]}, "run_times": {"this_property": ["r²SCAN single point with electric field gradients (36 atoms, 96 k-points, spin-polarised): 64 s on 16 vCPUs (AMD EPYC)."]}}